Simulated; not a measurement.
{"formula": "Cu2HgSiTe3Se", "space_group": "Cm", "property": "point defect", "of": {"defect": "N on Te's site", "site": ["Te", "4b", 0.1328, 0.2275, 0.7585]}, "method": {"name": "HSE06 supercell at one k-point, with the atoms held where r²SCAN+rVV10 left them after a search in PBEsol, and corrected for its size", "program": "VASP 6.6.1, with our DFT code for the band gap and the permittivities, and pydefect 0.10.1 for the correction", "known_error": "Only two deep acceptors' levels were checked, which were 0.06 and 0.13 eV deeper than measured."}, "notes": ["Only the nearest neighbours are listed, so longer bonds may be left out.", "A shallow level's depth isn't the hybrid's own, since the model takes its mass and permittivity from the study in r²SCAN.", "The remaining notes are on the crystal's structure and ground state.", "r²SCAN+rVV10 puts Cu's and Ag's filled d levels too high, so such a compound's gap is typically 0.6 to 1.1 eV too narrow, and can close.", "With spin–orbit coupling a gap in r²SCAN+rVV10 is usually too narrow, so it needn't be nearer the real one than the gap without."], "caution": "Some of these results are doubtful; see the notes after them.", "values": {"host_band_gap_eV": 0.7, "stable_charges": [0, -1], "transition_levels": [{"charges": "0/-1", "above_valence_band_eV": 0.02, "below_conduction_band_eV": 0.68, "kind": "shallow acceptor"}]}, "structure": {"cell": {"a": 8.51, "b": 8.543, "c": 7.121, "beta": 126.05}, "sites": [["Cu", "4b", 0, 0.2365, 0], ["Hg", "2a", 0.5011, 0, 0.4891], ["Si", "2a", 0.0069, 0, 0.4757], ["Te", "2a", 0.6368, 0, 0.2091], ["Te", "4b", 0.1328, 0.2275, 0.7585], ["Se", "2a", 0.0989, 0, 0.2275]], "relaxed_in": "r²SCAN+rVV10", "starting_structure": "a calculated one from the Open Quantum Materials Database"}, "ground_state": {"method": "r²SCAN+rVV10", "program": "our DFT code", "energy_above_hull_meV_per_atom": 23, "magnetic_order": "none"}, "notes_on_the_results": {"notes": ["Charges from +1 to −1 were calculated, in a supercell of 48 atoms whose images lie 11.1 Å apart. There, at one mean-value k-point, away from Γ, VASP relaxed nine defect structures with PBEsol, and then, with r²SCAN+rVV10, the best at each charge that the defect held. A relaxation stops, often at its first step in the second functional, once it is predicted to gain under 4 meV more in the first or 8 meV in the second, and that gain is counted. One that runs out of steps may have up to 50 meV left. The size correction (after Kumagai and Oba) uses a static permittivity of 12.6 to 16.6 by axis, from our DFT code's perturbation theory with r²SCAN. That functional gives this crystal a direct gap of only 0.27 eV, so the permittivity is a rough one, from a coarse k-mesh that avoids the points of high symmetry. Of two sites it is on the one that is lowest at a charge of −1, by 0.09 eV in PBEsol. Its other charges were started only there, and on another site its levels may differ.", "VASP then ran HSE06 on two of the defect's structures and on the perfect cell, with the atoms held. Those are the states that were stable in r²SCAN or might become so, and the hybrid hasn't tested any other charge. The valence-band top is the perfect cell's highest level, moved by r²SCAN's step from its k-point to the true top, and the gap of 0.7 eV is HSE06's by our DFT code. Spin–orbit coupling is left out, and may narrow that gap by up to a few tenths of an eV.", "As the Fermi level rises through the gap, the defect's charge goes from 0 to −1. (0/−1) is shallow: no deeper state of its hole was found, and a hydrogen-like model with a calculated band mass of 0.34 free-electron masses binds it by roughly 0.021 eV. No positive state was found to be stable in the gap.", "Counting from the valence-band top, the study from r²SCAN+rVV10's energies, in the same gap, has (0/−1) shallow, about 0.021 eV from the valence-band top by a hydrogen-like model.", "At a charge of −1, it has 1 Si at 1.70 Å, 2 Cu at 1.96 Å and 1 Hg at 2.31 Å, where Te had 1 Si at 2.54 Å, 2 Cu at 2.55 Å and 1 Hg at 2.80 Å, and lies 0.4 Å off the site, and 2 Cu atoms have moved 0.7 to 0.8 Å towards the defect's site.", "In HSE06 some of the charge is in a band at a charge of 0, so that state is left out.", "These further numbers aren't settled. A state at a charge of 0 isn't counted, since some of the charge is in a band. If it is counted, then by HSE06's own states, at 0 and −1, (0/−1) lies 0.02 eV inside the valence band. The energy of so spread a hole depends on the cell. At its one k-point, the perfect crystal's highest filled level lies 0.21 eV below the valence-band top, and the hole gains up to 0.10 eV by exchange with itself."]}, "run_times": {"this_property": ["Our DFT code, r²SCAN single point, 2 runs (8 atoms): 12 s (48 k-points) and 28 s (200 k-points) on 4 vCPUs (AMD EPYC).", "Our DFT code, r²SCAN single point with band energies (8 atoms, 5×5×5 k-mesh, bands at 172 k-points): 15 s on 16 vCPUs (AMD EPYC).", "Our DFT code, r²SCAN single point with band energies, 3 runs (8 atoms): from 11 s (100 k-points, bands at 4 k-points) to 20 s (5×5×5 k-mesh, bands at 5 k-points) on 4 vCPUs, summing to 51 s.", "Our DFT code, HSE06 single point with band energies, 2 runs (8 atoms, 75 k-points): 2.1 min (bands at 2 k-points) and 2.1 min (bands at 5 k-points) on 16 vCPUs (AMD EPYC).", "Our DFT code, HSE06 single point (8 atoms, 75 k-points): 81 s on 16 vCPUs (AMD EPYC).", "Our DFT code, r²SCAN DFPT permittivity and Born charges with their ground state (8 atoms, 45 k-points): 13 min on 4 vCPUs (Intel Xeon 6975P-C).", "Our DFT code, r²SCAN DFPT Γ-point phonons with their ground state (8 atoms, 45 k-points): 39 min on 4 vCPUs (AMD EPYC 9R45).", "pydefect, finite-size charge corrections, 9 runs: 2 to 3 s each on 4 vCPUs, summing to 25 s.", "Its runs, timed or not, include those on the perfect crystal, and the semilocal search for the defect's structures."]}}